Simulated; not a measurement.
{"formula": "BaCu2(PO4)2", "space_group": "P-1", "property": "magnetic ground state among collinear orders", "method": {"name": "r²SCAN", "program": "dft", "known_error": "On insulators without a U in our tests, it told rightly whether a magnet has a net moment or is an antiferromagnet in 124 of 135, missed measured ordered moments by 0.4 μB on average, and gave an order to 9 of 22 that really have none. Its competing phases and elements may have used any of our builds. Put on one zero, their energies agreed within 0.13 meV per atom in nine of ten, but about one magnetic run in fifty ended in another state."}, "notes": ["The moments are spins alone, and a site's is that within a sphere whose radius is about 0.4 of its atom's shortest bond.", "A label such as O2 counts that element's sites, in the structure's order."], "caution": "Some of these results are doubtful; see the notes after them.", "structure": {"cell": {"a": 4.759, "b": 4.82, "c": 8.101, "alpha": 87.34, "beta": 75.86, "gamma": 63.86}, "sites": [["Ba", "1a", 0, 0, 0], ["Cu", "2i", 0.3241, 0.8129, 0.4917], ["P", "2i", 0.1811, 0.394, 0.2743], ["O", "2i", 0.149, 0.7138, 0.3251], ["O", "2i", 0.1519, 0.6106, 0.6713], ["O", "2i", 0.3034, 0.333, 0.0824], ["O", "2i", 0.4243, 0.1315, 0.3626]], "relaxed_in": "r²SCAN", "starting_structure": "a calculated one from the Open Quantum Materials Database"}, "values": {"magnetic_order": "antiferromagnetic", "kind_of_order_is_decided_in_this_method": true, "net_moment_μB_per_formula_unit": 0.0, "site_moments_μB": {"Cu": [0.7, -0.7], "O2": [0.06, -0.06], "O1": [0.06, -0.06]}, "list_of_orders": [{"order": "the ground state's order (spins opposed in all of the Cu–Cu pairs at 2.75 Å, all at 2.78 Å, all at 2.98 Å and all at 8.02 Å)", "energy_meV_per_magnetic_atom": -8.9}, {"order": "spins opposed in all of the Cu–Cu pairs at 2.75 Å, all at 2.78 Å, all at 2.98 Å and none at 8.02 Å", "energy_meV_per_magnetic_atom": -8.9}, {"order": "spins opposed in all of the Cu–Cu pairs at 2.75 Å, none at 2.78 Å, none at 2.98 Å and none at 8.02 Å", "energy_meV_per_magnetic_atom": -6.2}, {"order": "spins opposed in none of the Cu–Cu pairs at 2.75 Å, none at 2.78 Å, all at 2.98 Å and none at 8.02 Å", "energy_meV_per_magnetic_atom": -5.7}, {"order": "parallel spins", "energy_meV_per_magnetic_atom": 0}]}, "ground_state": {"method": "r²SCAN", "program": "dft", "energy_above_hull_meV_per_atom": 10}, "notes_on_the_results": {"notes": ["By their coarse meshes of k-points, the list's energies can be several meV off.", "The crystal's relaxation began in space group R-3 with 13 atoms in the primitive cell, and didn't keep that symmetry.", "Spins are opposed in all of the Cu–Cu pairs at 2.75 Å and in all at 2.78 Å. The spins form alternating (010) layers, 1.6 to 2.7 Å apart.", "This is the lowest state found from 22 collinear starts. The list's distances and energies, per Cu, are from rougher runs with fewer k-points, on one structure close to the final one. With the two compared states relaxed and with the full k-points, this state lies 8.5 meV per Cu below parallel spins. The list leaves out further states, from −5.5 up.", "The starting structure's symmetry leaves electrons in a partly filled degenerate level, so strains that split it were tried too, and led to this state. Parallel spins weren't found with the same distortion, so the small difference between the two may hold more than a coupling of the spins.", "Without a U, the gap in r²SCAN of a compound with moments on an open d shell can be several times too narrow."]}}